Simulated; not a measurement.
{"formula": "Pd2SbTe2", "space_group": "P6_3/mmc", "property": "plasma frequency and Fermi velocity", "method": {"name": "r²SCAN+rVV10", "program": "The DFT code and BoltzTraP2 26.3.1", "known_error": "In our tests on 28 metals, its plasma frequencies missed the measured ones by 13% in the median and were mostly too high, most of all in the magnets Fe and FeSn, at 1.7 and 2.6 times the measured."}, "notes": ["BoltzTraP2 interpolated the bands from 3267 irreducible k-points. The sums over the Fermi surface are at 300 K, without spin–orbit coupling. The plasma frequency is Drude's, unscreened. All electrons are taken to have one mean free path λ, which isn't calculated. Correlations that make electrons heavier are left out."], "values": {"plasma_frequency_eV": 4.62, "rms_fermi_velocity_1e5_m_per_s": 6.7, "resistivity_times_mean_free_path_1e-16_ohm_m2": 16.1, "lowest_plasma_frequency_eV": 4.56, "highest_plasma_frequency_eV": 4.74, "resistivity_times_mean_free_path_along_best_axis_1e-16_ohm_m2": 15.4, "resistivity_times_mean_free_path_along_worst_axis_1e-16_ohm_m2": 16.4}, "structure": {"cell": {"a": 4.098, "c": 15.74}, "sites": [["Pd", "4e", 0, 0, 0.161], ["Sb", "2c", "1/3", "2/3", 0.25], ["Te", "4f", "1/3", "2/3", 0.578]], "relaxed_in": "r²SCAN+rVV10", "starting_structure": "a calculated one from the Alexandria database"}, "ground_state": {"method": "r²SCAN+rVV10", "program": "dft", "energy_above_hull_meV_per_atom": 0, "magnetic_order": "none"}, "notes_on_the_results": {"notes": ["The plasma frequency is 4.56 eV in the ab plane and 4.74 along c, with a root mean square of 4.62. On their own k-mesh, these sums have 0.42 states per eV and atom at the Fermi level.", "The resistivity times λ is 16.4 × 10⁻¹⁶ Ω m² in the ab plane and 15.4 along c, with a harmonic mean of 16.1."]}, "run_times": {"this_property": ["r²SCAN+rVV10 single point with band energies (10 atoms, 300 k-points, bands at 32 k-points): 16 s on 4 vCPUs (AMD EPYC).", "r²SCAN+rVV10 single point with band energies, 13 runs (10 atoms, 300 k-points): from 9 s (bands at 90 k-points) to 36 s (bands at 1,089 k-points) on 16 vCPUs (AMD EPYC), summing to 5.0 min.", "BoltzTraP2, band interpolation and Boltzmann transport, 5 runs (10 atoms, 11 bands): from 4 s (32 irreducible k-points) to 19 s (1,288 irreducible k-points) on 4 vCPUs, summing to 50 s.", "BoltzTraP2, band interpolation and Boltzmann transport (10 atoms, 11 bands, 3,267 irreducible k-points): 70 s on 32 vCPUs (AMD EPYC).", "Together these used 2.0 vCPU-hours."]}}